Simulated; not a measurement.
{"formula": "SrCaHfTiO6", "space_group": "F-43m", "property": "second-order optical susceptibility", "method": {"name": "r²SCAN perturbation theory to third order, for the electrons at low frequency with the ions held", "program": "The DFT code, with our own scripts for the figures over directions", "known_error": "In our tests on 17 crystals with gaps over 1.5 eV in r²SCAN, a main entry was typically 15% from the one measured with infrared light and at worst 3 times it, in NaNO₂, and small entries were far rougher."}, "notes": ["The response has local fields but no excitons, and keeps r²SCAN's own gap, which is about 3.0 eV on its k-mesh, though a mesh can miss the band edges.", "d is half of χ⁽²⁾, in Voigt's notation with x, y and z along a, b and c. Symmetry, and Kleinman's at low frequency, gives the entries that aren't listed, and all change sign in the inverted crystal.", "A powder's d is Kurtz and Perry's root mean square over orientations, which ignores phase matching. The largest d is a size, without its sign.", "Miller's ratio is the powder's d over the cube of the mean linear susceptibility.", "A direction in square brackets is a lattice vector's.", "The values leave out spin–orbit coupling.", "The remaining notes are on the crystal's structure and ground state.", "In a wide-gap oxide of Ti, V, Nb, Ta, Mo or W, the gap in r²SCAN is typically 0 to 15% below the measured edge of absorption, by our tests."], "caution": "Some of these results are doubtful; see the notes after them.", "values": {"powder_d_pm_per_V": 0.26, "largest_d_with_pump_and_harmonic_polarised_alike_pm_per_V": 0.36, "light_polarised_for_that_d": "along [111]", "d_pm_per_V": {"d14": 0.31}, "refractive_index": 2.174, "miller_ratio_pm_per_V": 0.005}, "structure": {"cell": {"a": 7.976}, "sites": [["Sr", "4a", 0, 0, 0], ["Ca", "4b", 0.5, 0.5, 0.5], ["Hf", "4c", 0.25, 0.25, 0.25], ["Ti", "4d", 0.75, 0.75, 0.75], ["O", "24g", 0.5066, 0.25, 0.25]], "relaxed_in": "r²SCAN", "starting_structure": "a calculated one from the Alexandria database"}, "ground_state": {"method": "r²SCAN", "program": "dft", "energy_above_hull_meV_per_atom": 79, "magnetic_order": "none"}, "notes_on_the_results": {"notes": ["A vibration at Γ is imaginary, at 191i cm⁻¹, so in r²SCAN the crystal would distort, unless zero-point motion or heat holds it. The values are for the structure as it stands."]}, "run_times": {"this_property": ["r²SCAN DFPT Raman tensors and χ⁽²⁾ with their ground state (10 atoms, 3×3×3 k-mesh, 5×5×5 k-mesh for the density and further k-points of its own for the field's response): 33 s on 16 vCPUs (Intel Xeon)."]}}